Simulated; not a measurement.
{"formula": "C8H10Ag2N6O4S", "space_group": "C2/c", "property": "refractive index and optical absorption", "method": {"name": "r²SCAN+rVV10 by independent particles, moved to HSE06's gap, without excitons, local fields, phonons or spin–orbit coupling", "program": "dft", "known_error": "In our tests on 54 crystals with direct gaps over 1.2 eV, it missed the refractive index measured below the gap by 3% on average, while Abbe numbers were about a quarter too high, and absorption near the edge was often only half the measured."}, "notes": ["Local fields, which are strong in a molecule or a molecular ion, would lower the index most along its bonds, and can halve the birefringence, though they hardly changed a carbonate's.", "The onsets share the error of HSE06's gap. In our tests on 80 compounds of Cu or Ag, HSE06 missed the measured gap by 0.35 eV on average, and was usually too narrow.", "The remaining notes are on the crystal's structure and ground state.", "r²SCAN+rVV10 puts Cu's and Ag's filled d levels too high, so such a compound's gap is typically 0.6 to 1.1 eV too narrow, and can close."], "values": {"refractive_index_at_long_wavelengths": 1.83, "electronic_permittivity": 3.35, "refractive_index_at_589_nm": 1.88, "refractive_index_at_589_nm_by_polarisation": {"at 48° from a": 1.78, "along b": 1.85, "at 30° from c": 1.99}, "birefringence_at_long_wavelengths": 0.188, "birefringence_at_589_nm": 0.213, "abbe_number": 23, "onset_of_direct_absorption_at_1_per_μm_eV": 3.6, "onset_above_band_gap_eV": 0.03, "onset_of_direct_absorption_at_10_per_μm_eV": 3.99, "direct_absorption_at_589_nm_per_μm": 0, "efficiency_of_an_ideal_solar_cell_0.5_μm_thick_by_direct_absorption_percent": 0.8}, "structure": {"cell": {"a": 13.582, "b": 8.248, "c": 11.159, "beta": 108.29}, "sites": [["Ag", "8f", 0.2429, 0.1961, 0.2944], ["C", "8f", 0.0682, 0.2938, 0.9642], ["C", "8f", 0.1124, 0.4128, 0.0523], ["C", "8f", 0.1132, 0.2692, 0.8705], ["C", "8f", 0.2292, 0.4751, 0.9492], ["O", "8f", 0.0432, 0.0399, 0.1704], ["O", "8f", 0.0833, 0.249, 0.3324], ["N", "8f", 0.1917, 0.4964, 0.5452], ["N", "8f", 0.1921, 0.0705, 0.5613], ["N", "8f", 0.1932, 0.3581, 0.8619], ["H", "8f", 0.0058, 0.2181, 0.9722], ["H", "8f", 0.084, 0.436, 0.1315], ["H", "8f", 0.087, 0.1732, 0.8012], ["H", "8f", 0.1446, 0.0178, 0.6055], ["H", "8f", 0.1529, 0.1324, 0.4807], ["S", "4e", 0, 0.1432, 0.25]], "relaxed_in": "r²SCAN+rVV10", "starting_structure": "a measured one from the Crystallography Open Database"}, "ground_state": {"method": "r²SCAN+rVV10", "program": "dft", "energy_above_hull_meV_per_atom": 191, "magnetic_order": "none"}, "notes_on_the_results": {"notes": ["Every transition is moved up by 1.19 eV, which makes the least direct gap 3.60 eV, as in HSE06. The band gap in HSE06 is 3.57 eV, and without phonons nothing is absorbed between the two.", "The transition across r²SCAN+rVV10's least direct gap, at Γ, is weak: its Kane energy 2|p|²/m is 0.14 eV, as a mean over polarisations. The first transition at that point whose mean Kane energy is 1 eV or more lies 1.89 eV higher.", "Some polarisation reaches 1 per μm at 3.60 eV, and at 3.93 eV all of them do, a spread of 0.33 eV. The first polarisation lies at 4° from c and the last perpendicular to the bc plane, 87° apart.", "Up to 11 eV, the mean ε₂, smoothed by 0.1 eV, has peaks of 1.0 at 4.1 eV, 3.9 at 5.4 eV, 2.1 at 7.7 eV and 2.2 at 10.5 eV."]}, "run_times": {"this_property": ["HSE06 single point with band energies (62 atoms, 18 k-points, bands at 4 k-points): 46 s on 32 vCPUs (AMD EPYC).", "r²SCAN+rVV10 single point with independent-particle optics (62 atoms, 30 k-points, 286 bands, k·p interpolation between the k-points): 71 s on 16 vCPUs (Intel Xeon).", "r²SCAN+rVV10 single point with independent-particle optics (62 atoms, 30 k-points, 1 k-point for the optics, 80 empty bands): 50 s on 16 vCPUs (Intel Xeon).", "Together these used 57 vCPU-minutes."]}}